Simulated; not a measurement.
{"formula": "Cs2HgCdBr6", "space_group": "P2_1/c", "property": "electric field gradients and quadrupole couplings", "method": {"name": "r²SCAN+rVV10", "program": "dft", "known_error": "These runs use's own PAW data, which differ from the ground state's."}, "notes": ["The gradients are for atoms at rest. Vzz is the tensor's principal value of largest size. A coupling is the size of eQVzz/h, for the isotope's tabulated quadrupole moment Q (Stone, IAEA, INDC(NDS)-0833, 2021). A site's number counts its element's sites in the structure's order.", "Spin–orbit coupling is left out, which can move the gradients at and beside Hg. In our tests it moved some heavy elements' by next to nothing, and Bi's in Bi₂Se₃ by over half.", "We haven't compared a gradient at Hg with measurement, so the known error doesn't cover it."], "caution": "The crystal's structure or ground state is in some doubt; see the notes after the results.", "structure": {"cell": {"a": 7.812, "b": 7.74, "c": 13.624, "beta": 124.83}, "sites": [["Cs", "4e", 0.2496, 0.0067, 0.7504], ["Hg", "2a", 0, 0, 0], ["Cd", "2d", 0.5, 0, 0.5], ["Br", "4e", 0.2133, 0.2339, 0.4928], ["Br", "4e", 0.2702, 0.7321, 0.4933], ["Br", "4e", 0.2712, -0.0011, 0.2575]], "relaxed_in": "r²SCAN+rVV10", "starting_structure": "a calculated one from the Alexandria database"}, "values": {"sites": {"Cs": {"Vzz_1e21_V_per_m2": 2.26, "asymmetry": 0.58, "isotope": "133Cs", "quadrupole_coupling_size_MHz": 0.187, "highest_NQR_line_MHz": 0.039}, "Hg": {"Vzz_1e21_V_per_m2": -12.7, "asymmetry": 0.58, "Vzz_axis": "towards a neighbouring Br", "isotope": "201Hg", "quadrupole_coupling_size_MHz": 119, "highest_NQR_line_MHz": 62.9}, "Cd": {"Vzz_1e21_V_per_m2": 6.37, "asymmetry": 0.1}, "Br1": {"Vzz_1e21_V_per_m2": 35.3, "asymmetry": 0.02, "isotope": "79Br", "quadrupole_coupling_size_MHz": 263, "highest_NQR_line_MHz": 132}, "Br2": {"Vzz_1e21_V_per_m2": 30.5, "asymmetry": 0.04, "isotope": "79Br", "quadrupole_coupling_size_MHz": 228, "highest_NQR_line_MHz": 114}, "Br3": {"Vzz_1e21_V_per_m2": 29.1, "asymmetry": 0.06, "isotope": "79Br", "quadrupole_coupling_size_MHz": 217, "highest_NQR_line_MHz": 109}}}, "ground_state": {"method": "r²SCAN+rVV10", "program": "dft", "energy_above_hull_meV_per_atom": 21, "magnetic_order": "none"}, "notes_on_the_results": {"notes": ["The remaining notes are on the crystal's structure and ground state.", "At its size, the gap in r²SCAN+rVV10 is typically 20 to 40% too narrow, by our tests, and can be under half the real one."]}, "run_times": {"this_property": ["r²SCAN+rVV10 single point with electric field gradients (20 atoms, 75 k-points): 32 s on 4 vCPUs (Intel Xeon)."]}}